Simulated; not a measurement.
{"material": "amorphous SiO₂/largely crystalline HfO₂ with an oxide layer of 75% Li and 25% Ga", "family": "dipole layers between amorphous silica and largely crystalline hafnia", "design": {"dopant": "Li", "codopant": "Ga", "share": 25}, "added_cations_1e14_per_cm2": {"Ga": 1.81, "Li": 5.44}, "method": "Learned potentials made this structure. NEP89 quenched the two films, and PET-MAD relaxed them, and then, with every mass set to 25 u, melted the middle of the stack at 5000 K, held it at 3200 K for 4.5 ps, cooled it to 1400 K in 9 ps and then to 100 K, and relaxed it. r²SCAN at 500 eV (PAW, Γ point, dipole correction) then relaxed it for up to 12 steps, towards 0.12 eV/Å. Atoms tagged 0 stayed where the potentials put them, and those tagged 2 moved as one body. The undoped stacks' and crystalline oxides' values were calculated beforehand in the DFT code, with the same PAW files. A threshold shift is the vacuum step of a blank, which is the same stack with a layer of HfO₂, less this stack's.", "check_against_measurements": "This method missed its check: for six elements, differences between mean shifts were 0.32 V off, where 0.25 was allowed and predicting no change gives 0.44. That supports a large change's direction, and not its size. The other quantities are unchecked. No measured shift was compared for Ga. No measured shift was compared for Li.", "limits": "There is no silicon channel, gate metal or fixed charge, and the layer was put at the interface by hand. The potentials have no explicit long-range electrostatics. PET-MAD's energies favour large dipoles more than r²SCAN's do, so it probably exaggerates differences between layers. The slab's free faces can set its gap. The melt's height is fixed by an assumed volume for each oxide, which the added thickness mostly repeats.", "note": "This is one small glass. Its step scatters from glass to glass by 0.6 to 1.2 V, depending on the layer, so only the mean of many is a prediction. A state's shares are as the DFT code divides it among the atoms, and another division would give other shares.", "zero_of_the_shifts": "The blank only adds HfO₂ to HfO₂, which should shift nothing, yet its vacuum step lies 0.26 ± 0.05 V from that of the stack with no layer, for an unknown cause. So the zero of these shifts is unsure by about that much, and those from the blank were mostly more negative than the measured ones.", "threshold_shift_of_all_cells_V": {"mean": -0.715, "standard_error": 0.075, "cells": 126, "mean_from_the_stack_with_no_layer": -0.449}, "r2SCAN": {"vacuum_step_hafnia_less_silica_eV": -2.139, "slab_gap_eV": 3.301, "highest_filled_state_shares": {"O": 0.93, "Si": 0.04, "Hf": 0.0, "Li": 0.03, "Ga": 0.0}, "lowest_empty_state_shares": {"O": 0.39, "Si": 0.0, "Hf": 0.61, "Li": 0.0, "Ga": 0.0}, "threshold_shift_V": 0.555, "largest_force_left_eV_per_angstrom": 0.079, "dopants": {"Ga": {"effective_coordination_number": 3.91, "oxygen_bond_angstrom": 1.845, "share_of_its_oxygens_on_Si": 0.57, "share_of_its_oxygens_on_Hf": 0.29}, "Li": {"effective_coordination_number": 2.71, "oxygen_bond_angstrom": 1.935, "share_of_its_oxygens_on_Si": 0.86, "share_of_its_oxygens_on_Hf": 0.21}}, "Si_O_Si_bridges": 41, "oxygens_on_one_Si": 14, "O_O_bonds": 0}, "structure_from_the_learned_potentials": {"cell_angstrom": [10.5, 10.5, 28.0], "elements": "O O Si O O O O Si O O O Si O O O Si O Si Si O O O O O O O Si O Si Si O O O Si O O Si O Si O Si O O O O Si O O Si O Si O O O O Si O O Si O O Si Si O O Si Si O Si Si O O O Hf O Hf O Hf Hf Hf Hf Hf O O O O O Hf O O O O O O O Hf O Hf O Hf O Hf O O Hf O Hf O Hf O O O Hf O O O O Hf O O O O O Hf O Hf Hf O O O Hf O Hf O O O O Hf O Hf O O O O O O Li O O Li Li O O Li Li Ga Li Ga", "tags": "01110110011110011111010011011001010100000110011000001100011110110000110111122212122222121112121122212221112212111122212212121121121111112222212111111111111111", "positions_angstrom": [[8.967, 6.445, 8.37], [8.505, 10.278, 10.726], [1.136, 4.184, 13.81], [7.066, 4.097, 15.117], [9.405, 0.626, 8.256], [3.692, 3.629, 15.226], [9.279, 4.844, 10.499], [9.169, 3.607, 6.501], [5.308, 5.463, 5.542], [4.93, 5.711, 14.357], [6.869, 8.938, 12.683], [3.572, 5.239, 15.084], [5.083, 6.7, 9.942], [7.286, 8.563, 8.134], [1.901, 3.538, 7.783], [1.451, 2.43, 11.594], [5.991, 9.781, 10.47], [2.074, 4.349, 9.139], [9.655, 10.222, 9.575], [2.929, 9.54, 10.001], [4.008, 9.13, 7.623], [3.637, 4.693, 9.298], [6.119, 5.39, 7.975], [0.86, 5.498, 9.043], [4.631, 0.879, 12.062], [7.508, 8.023, 15.289], [3.455, 10.267, 8.618], [8.111, 3.479, 12.34], [1.796, 10.033, 11.125], [6.698, 5.622, 6.423], [3.082, 10.198, 5.461], [10.332, 2.512, 11.618], [2.336, 0.606, 7.794], [7.346, 9.231, 11.192], [7.866, 4.524, 6.076], [10.445, 4.775, 12.864], [9.377, 0.523, 6.629], [7.292, 7.122, 6.067], [1.704, 3.716, 6.18], [3.676, 7.601, 5.327], [1.979, 0.696, 6.2], [0.567, 0.038, 10.2], [7.144, 5.997, 13.082], [3.804, 6.419, 7.507], [4.608, 0.813, 9.141], [2.366, 10.226, 15.656], [7.062, 1.373, 13.451], [8.884, 2.026, 6.177], [8.414, 7.812, 9.044], [9.402, 3.874, 8.086], [4.685, 5.792, 8.698], [0.396, 0.261, 6.052], [2.113, 0.996, 11.756], [2.12, 5.422, 14.25], [2.661, 4.949, 5.618], [9.754, 5.168, 8.991], [0.123, 4.007, 5.819], [1.844, 3.289, 10.312], [6.807, 2.496, 12.357], [5.705, 3.665, 12.874], [7.74, 7.747, 10.524], [7.172, 8.71, 6.5], [9.529, 3.926, 11.811], [6.483, 2.011, 10.801], [8.358, 9.813, 6.131], [4.127, 9.036, 6.006], [3.829, 6.07, 5.924], [2.122, 2.226, 5.624], [6.287, 4.868, 13.905], [5.347, 0.815, 10.642], [5.762, 9.239, 5.834], [9.752, 8.689, 9.071], [8.707, 7.495, 17.944], [7.216, 3.386, 17.019], [2.073, 3.205, 12.896], [3.823, 9.417, 21.138], [0.322, 5.536, 22.618], [2.07, 1.581, 22.241], [4.049, 8.356, 17.236], [7.319, 4.173, 21.148], [5.357, 5.72, 18.61], [2.072, 6.833, 22.246], [9.061, 5.584, 20.666], [7.323, 7.981, 22.673], [9.059, 0.333, 20.655], [0.321, 7.979, 22.669], [1.892, 9.383, 17.108], [0.321, 4.17, 21.143], [7.331, 9.802, 18.982], [1.618, 8.911, 12.224], [5.665, 1.954, 16.888], [5.574, 8.303, 20.857], [7.344, 1.896, 18.744], [2.07, 5.582, 20.663], [0.615, 6.704, 17.955], [10.467, 8.494, 17.22], [7.318, 2.728, 22.67], [7.32, 9.419, 21.138], [9.068, 3.057, 20.854], [9.221, 5.708, 18.588], [9.07, 8.303, 20.854], [0.32, 9.418, 21.14], [7.315, 0.286, 22.612], [0.284, 4.405, 19.038], [7.284, 8.67, 17.035], [8.847, 2.046, 16.677], [9.067, 1.583, 22.24], [5.569, 3.057, 20.857], [2.102, 0.432, 18.539], [5.572, 5.585, 20.664], [3.773, 1.653, 18.753], [5.813, 7.285, 17.469], [0.092, 3.2, 16.964], [5.57, 9.781, 17.042], [3.822, 0.283, 22.611], [2.072, 3.054, 20.851], [0.321, 2.726, 22.664], [8.985, 0.708, 18.481], [5.568, 0.334, 20.653], [3.821, 7.978, 22.668], [7.319, 4.78, 18.867], [2.071, 8.304, 20.854], [5.401, 4.427, 17.138], [5.572, 6.832, 22.251], [3.602, 9.229, 15.387], [3.891, 2.972, 17.134], [5.569, 1.579, 22.241], [9.004, 9.904, 16.926], [3.826, 4.332, 19.031], [0.313, 0.286, 22.611], [5.641, 0.667, 18.529], [0.464, 3.381, 15.028], [2.145, 5.513, 18.513], [0.27, 9.668, 19.016], [0.36, 7.944, 15.379], [9.103, 4.566, 16.987], [7.318, 5.536, 22.628], [9.07, 6.834, 22.25], [3.818, 2.726, 22.67], [3.821, 4.17, 21.145], [2.068, 0.331, 20.658], [2.005, 3.925, 17.253], [3.821, 5.536, 22.62], [3.806, 9.606, 18.919], [3.624, 6.919, 18.75], [2.683, 1.126, 16.488], [4.024, 2.476, 13.093], [0.404, 1.629, 18.278], [9.473, 8.256, 12.929], [6.481, 6.292, 11.168], [4.534, 8.347, 10.369], [1.183, 10.365, 14.603], [3.218, 6.261, 16.351], [8.408, 1.71, 14.652], [5.816, 10.464, 13.373], [7.91, 7.65, 13.587], [1.478, 6.588, 15.554], [0.466, 8.848, 13.703]]}, "structure_after_r2SCAN": {"cell_angstrom": [10.5, 10.5, 28.0], "elements": "O O Si O O O O Si O O O Si O O O Si O Si Si O O O O O O O Si O Si Si O O O Si O O Si O Si O Si O O O O Si O O Si O Si O O O O Si O O Si O O Si Si O O Si Si O Si Si O O O Hf O Hf O Hf Hf Hf Hf Hf O O O O O Hf O O O O O O O Hf O Hf O Hf O Hf O O Hf O Hf O Hf O O O Hf O O O O Hf O O O O O Hf O Hf Hf O O O Hf O Hf O O O O Hf O Hf O O O O O O Li O O Li Li O O Li Li Ga Li Ga", "tags": "01110110011110011111010011011001010100000110011000001100011110110000110111122212122222121112121122212221112212111122212212121121121111112222212111111111111111", "positions_angstrom": [[8.967, 6.445, 8.37], [8.504, 10.287, 10.722], [1.041, 4.252, 13.776], [6.892, 4.193, 15.088], [9.405, 0.626, 8.256], [3.525, 3.767, 15.185], [9.221, 4.839, 10.477], [9.169, 3.607, 6.501], [5.308, 5.463, 5.542], [4.799, 5.797, 14.244], [6.829, 8.98, 12.669], [3.441, 5.376, 15.0], [5.078, 6.71, 9.937], [7.286, 8.563, 8.134], [1.901, 3.538, 7.783], [1.395, 2.456, 11.586], [5.989, 9.803, 10.462], [2.074, 4.353, 9.134], [9.653, 10.228, 9.571], [2.922, 9.557, 10.013], [4.008, 9.13, 7.623], [3.638, 4.691, 9.299], [6.119, 5.39, 7.975], [0.86, 5.498, 9.043], [4.605, 0.914, 12.032], [7.391, 8.058, 15.261], [3.455, 10.267, 8.618], [8.058, 3.499, 12.369], [1.783, 10.071, 11.121], [6.698, 5.622, 6.423], [3.082, 10.198, 5.461], [10.276, 2.527, 11.597], [2.336, 0.606, 7.794], [7.338, 9.244, 11.18], [7.866, 4.524, 6.076], [10.359, 4.818, 12.818], [9.377, 0.523, 6.629], [7.292, 7.122, 6.067], [1.704, 3.716, 6.18], [3.676, 7.601, 5.327], [1.979, 0.696, 6.2], [0.563, 0.07, 10.187], [7.052, 6.039, 13.036], [3.804, 6.419, 7.507], [4.608, 0.813, 9.141], [2.157, 10.382, 15.603], [6.979, 1.413, 13.474], [8.884, 2.026, 6.177], [8.414, 7.812, 9.044], [9.402, 3.874, 8.086], [4.685, 5.792, 8.698], [0.396, 0.261, 6.052], [2.091, 1.037, 11.757], [1.992, 5.531, 14.165], [2.661, 4.949, 5.618], [9.754, 5.168, 8.991], [0.123, 4.007, 5.819], [1.825, 3.302, 10.314], [6.747, 2.527, 12.363], [5.625, 3.701, 12.827], [7.727, 7.758, 10.521], [7.172, 8.71, 6.5], [9.46, 3.934, 11.79], [6.478, 2.029, 10.802], [8.358, 9.813, 6.131], [4.127, 9.036, 6.006], [3.829, 6.07, 5.924], [2.122, 2.226, 5.624], [6.157, 4.934, 13.84], [5.348, 0.834, 10.626], [5.762, 9.239, 5.834], [9.753, 8.69, 9.085], [8.51, 7.657, 17.904], [7.018, 3.529, 16.98], [1.98, 3.24, 12.906], [3.609, 9.592, 21.076], [0.108, 5.711, 22.556], [1.856, 1.756, 22.179], [3.858, 8.518, 17.167], [7.105, 4.348, 21.086], [5.155, 5.88, 18.544], [1.858, 7.008, 22.184], [8.847, 5.758, 20.604], [7.109, 8.156, 22.61], [8.845, 0.508, 20.593], [0.107, 8.154, 22.606], [1.688, 9.555, 17.059], [0.107, 4.345, 21.081], [7.125, 9.953, 18.919], [1.559, 8.966, 12.232], [5.456, 2.107, 16.849], [5.36, 8.478, 20.795], [7.142, 2.038, 18.69], [1.856, 5.757, 20.6], [0.408, 6.86, 17.921], [10.275, 8.64, 17.164], [7.105, 2.903, 22.608], [7.107, 9.594, 21.076], [8.854, 3.232, 20.792], [9.012, 5.868, 18.525], [8.856, 8.478, 20.792], [0.106, 9.593, 21.077], [7.102, 0.461, 22.55], [0.07, 4.559, 18.982], [7.101, 8.808, 16.957], [8.671, 2.188, 16.649], [8.853, 1.758, 22.178], [5.355, 3.232, 20.794], [1.898, 0.604, 18.479], [5.358, 5.76, 20.602], [3.562, 1.812, 18.699], [5.624, 7.462, 17.456], [-0.1, 3.365, 16.929], [5.386, 9.933, 16.95], [3.608, 0.458, 22.549], [1.859, 3.229, 20.789], [0.107, 2.901, 22.601], [8.79, 0.851, 18.413], [5.354, 0.509, 20.59], [3.608, 8.153, 22.606], [7.112, 4.931, 18.821], [1.857, 8.478, 20.792], [5.21, 4.584, 17.085], [5.359, 7.007, 22.189], [3.386, 9.376, 15.331], [3.69, 3.137, 17.089], [5.355, 1.754, 22.179], [8.807, 10.051, 16.85], [3.622, 4.5, 18.978], [0.099, 0.461, 22.549], [5.434, 0.804, 18.456], [0.34, 3.501, 15.013], [1.936, 5.679, 18.47], [0.05, 9.829, 18.953], [0.216, 8.066, 15.349], [8.901, 4.72, 16.933], [7.104, 5.711, 22.566], [8.856, 7.009, 22.188], [3.604, 2.901, 22.608], [3.607, 4.345, 21.083], [1.854, 0.506, 20.596], [1.811, 4.104, 17.209], [3.607, 5.711, 22.558], [3.617, 9.77, 18.853], [3.409, 7.08, 18.667], [2.474, 1.283, 16.436], [3.942, 2.504, 13.038], [0.212, 1.795, 18.244], [9.403, 8.234, 12.895], [6.482, 6.295, 11.115], [4.53, 8.35, 10.399], [0.965, 10.502, 14.555], [3.094, 6.418, 16.248], [8.312, 1.728, 14.692], [5.759, 10.49, 13.32], [7.833, 7.67, 13.566], [1.339, 6.708, 15.46], [0.356, 8.929, 13.655]]}, "run_times": ["melt and quench of 2 cells with the learned potential PET-MAD, 64 runs (158 atoms): 2,067 to 6,569 s each on 4 vCPUs (AMD EPYC, Intel Xeon).", "r²SCAN relaxation, 126 runs (158 atoms): 96 to 869 s each on 16 vCPUs (AMD EPYC, Intel Xeon).", "HSE06 single point, 4 runs (158 atoms): 362 to 880 s each on 16 vCPUs (AMD EPYC, Intel Xeon)."]}